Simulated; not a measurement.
{"material": "amorphous Sr₀.₇Al₀.₃O₁.₁₅ on 4H-SiC", "family": "amorphous insulators on GaN and silicon carbide", "design": {"channel": "4H-SiC", "host": "Sr", "guest": "Al", "share": 0.3, "nitrogen": 0}, "what": "band alignment of amorphous Sr₀.₇Al₀.₃O₁.₁₅ on 4H-SiC(0001)", "method": "The line-up is the mean of 10 stacks in r²SCAN, and the insulator's edges are the median of 6 vibrating cells in dielectric-dependent PBE0. All were quenched with the learned potential PET-MAD. The channel's edges are HSE06's, with spin–orbit coupling. The code is our DFT code, but for the channel's lattice and spin–orbit shift and the permittivity, which are VASP's. The interfaces are abrupt, with no interlayer. A stack has a gap if r²SCAN gives it over 0.3 eV at its one k-point. The others are averaged in, and the barriers are unsound if they are the majority. VASP is version 6.6.1, in our patched build r9 for the channel, and our patched build r10 for the permittivity. Stacks and cells of the glass are tested by their structures, with limits of our own, and those that fail are left out of the means. A stack fails if no chain of bonds leads through its insulator, if it holds a molecule of N₂, or if it partly crystallised. A cell of the glass fails for either of the last two reasons, and also counts as partly crystallised if neighbouring cations' bond-order vectors q₆ overlap by over 0.5 on average. One with a bond between two anions is also run in r²SCAN on 2×2×2 k-points, and fails unless it has a gap of at least 0.5 eV there. Any that fail several tests are counted under only one. The method's own check against measurements was made without these tests. PET-MAD gives forces in two ways, as the gradient of its energy and by a quicker direct prediction, which needn't agree with it. The glass alone was quenched with the gradient. The stacks, and the glasses in the method's own check against measurements, were quenched with the direct forces. On average, the middles of the stacks' films are 84% as dense as the glass. The optical permittivity is from r²SCAN in VASP.", "check_against_measurements": {"summary": "Barriers for holes were compared with 18 photoemission values from three groups, mostly of simple oxides on GaN. A change of insulator within one group's values was 0.63 eV off, against 1.03 eV for predicting no change, but among the metal oxides alone it was hardly better than predicting no change. Barriers for electrons failed the same check (1.6 eV off, no better than no change), and oxynitrides, the interface's own dipole and the other properties are unchecked.", "properties": {"barrier for holes": {"bar": "missed, with an error in a change of 0.63 eV, where 0.5 was allowed and predicting no change gives 1.03", "least_change_taken_as_resolved": "0.65 eV"}}, "failed": {"barrier for electrons": "an error in a change of 1.63 eV, against a bar of 0.50 and 1.60 for predicting no change"}}, "known_limit": "Against 12 measured cases on GaN and SiC, ten of this method's conduction edges were within about 0.8 eV, as often high as low. MgO's was about 3 eV too low, and that of an oxide of Al and Ti 1.5 eV too high. So a change in the barrier for electrons between insulators was no better than predicting none.", "caveats": ["By our own rule, a cell is partly crystallised if its cations' strongest Bragg peak is over half a perfect crystal's. Glassy ones have 0.15 to 0.4 of it, and some lie between.", "The hybrid's gaps of these glasses can miss those of real films by about 2 eV either way. Silica's is 9.9 eV against a measured 8.9 (Afanas'ev and Stesmans, 2000), and MgO's barriers on GaN are 2.3 eV for holes and 0.1 for electrons, against a measured 1.2 and 2.8 (Supardan and colleagues, 2019)."], "percent_of_stacks_with_a_gap": 90.0, "channel_gap_ev": 3.137, "values": {"electron_barrier_ev": 0.33, "hole_barrier_ev": 1.852, "insulator_gap_ev": 5.319, "density_g_cm3": 4.021, "optical_permittivity": 3.022}, "standard_errors_of_sampling": {"electron_barrier_ev": 0.271, "hole_barrier_ev": 0.272, "insulator_gap_ev": 0.038, "density_g_cm3": 0.036, "optical_permittivity": 0.018}, "tests_of_the_structures": {"stacks": {"calculated": 10, "passed": 10}, "cells_of_the_glass": {"calculated": 6, "passed": 6}}, "definitions": "The barrier for holes is the channel's valence edge less the insulator's, and that for electrons is the insulator's conduction edge less the channel's. By our own rule, the glass's valence edge passes over one filled level for every 20 anions, which in oxides usually puts it 0.2 to 0.7 eV under the highest, and with nitrogen can put it further. Its conduction edge passes over up to as many empty levels that are spread over fewer than ten atoms.", "run_times": ["r²SCAN and HSE06 on the channel's crystal in our DFT code (8 atoms): 8 s on 16 vCPUs (Intel Xeon).", "melt and quench of the insulator on the channel with PET-MAD, 10 runs (281 atoms): 863 to 1,657 s each on 16 vCPUs (AMD EPYC, Intel Xeon).", "r²SCAN relaxation of the stack in our DFT code, 10 runs (377 atoms): 230 to 572 s each on 16 vCPUs (AMD EPYC, Intel Xeon).", "melt, quench and vibrations of the glass with PET-MAD, on its energy's gradient, 6 runs (114 atoms): 4,224 to 4,443 s each on 4 vCPUs (AMD EPYC).", "r²SCAN relaxation of the glass in our DFT code, 6 runs (114 atoms): 127 to 540 s each on 16 vCPUs (AMD EPYC, Intel Xeon).", "levels of the glass in our DFT code, once with HSE06 and twice with dielectric-dependent PBE0, 6 runs (114 atoms): 255 to 593 s each on 16 vCPUs (AMD EPYC, Intel Xeon)."]}